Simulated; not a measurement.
{"property": "core-level binding energies and their shifts (XPS)", "surface": "bare Ru(0001)", "species": "Ta(NtBu)(NEt2)3 ((tert-butylimido)tris(diethylamido)tantalum), adsorbed whole. Its Ta is bonded to 1 Ru of the surface; 3 of its N are each bonded to 1 Ru of the surface; 2 of its H are each bonded to 1 Ru of the surface.", "structure_from": "r²SCAN+rVV10 in our DFT code relaxed it, after a search with a learned potential. It's the lowest structure found in which the adsorbate stays whole, and its reactions, which may lead lower, weren't searched for. In that functional it lies at -3.57 eV from the clean slab and the free adsorbate.", "series": ["Core levels after adsorption of compounds of Ta on bare Ru(0001), changing the ligands", "Core levels after adsorption of Ta(NtBu)(NEt2)3 on the close-packed faces of bare metals, changing the metal", "Core levels after adsorption of Ta(NtBu)(NEt2)3 on the metals, nitrides and oxides that meet in selective deposition, changing the surface", "Core levels after adsorption of Ta(NtBu)(NEt2)3 on Ru(0001), changing how the surface is ended"], "slab": "The slab was cut from the bulk crystal, with 4 atomic layers. The lowest 2 are held at the bulk's places. Its pattern was then repeated in a wider cell. Here its cell has 100 Ru, Ta, 16 C, 4 N and 39 H in all, on 1.57 nm², which makes 0.63 of the added species per nm².", "definition": "A binding energy is the energy that takes one electron out of that atom's core shell, with the other electrons relaxed and the nuclei held, as in the main line of an X-ray photoelectron spectrum (XPS). It counts from the Fermi level. For a shift from a gas, the clean face's work function is added. A shift is this line less the other, so that a positive one is a higher binding energy. Its initial-state part is the change in the depth of the shell's Kohn–Sham level without a hole, and its final-state part is the rest, which is negative where the hole is better screened. Satellites, multiplets and vibrations are left out.", "method": "Plane-wave PAW DFT in VASP 6.6.1, in r²SCAN, RPBE and PBEsol, all on that one structure, with a cutoff of 450 eV, real-space projectors, Gaussian smearing of 0.15 eV, a shifted 3×3 mesh, and the Coulomb kernel cut off across the vacuum. The PAW files are Ru, Ta_pv, C, N_GW and H. Each energy is the difference of two self-consistent total energies, with and without the hole (ΔSCF). The hole is spherical and has no spin, and the rest of the core is frozen. The runs have no spin. The electron goes to the Fermi level. Our own classical correction, for a charge and its mirror image with the calculated dipole, takes out the repulsion of the hole's periodic images. Charges are Bader's, from critic2, and count the hole's own. They're only a rough guide to a shift, since a hole makes its atom's basin swell, and the border between two atoms of one element moves easily. So a species' gain of Bader electrons overstates what the hole draws from the slab, most of all where its atom is bonded to the surface. A bond here is a distance within about 0.4 Å of the sum of two covalent radii.", "scale": "The calculation gives only differences, so each functional is made to match one measured line of each element, which no shift depends on: Ta 4f7/2 at 21.6 eV from the Fermi level in tantalum (as given by the X-Ray Data Booklet); N 1s at 405.52 eV in NH3 gas (as given by Jana and Herbert, 2023); C 1s at 290.84 eV in CH4 gas (as given by Wang and Chong, 2025); Ru 3d5/2 at 280 eV from the Fermi level in ruthenium (as given by the X-Ray Data Booklet).", "known_errors": "Our lab check was on faces of metals, clean and with atoms or small molecules. r²SCAN missed 19 measured shifts of the substrate's own top atoms by 0.07 eV on average, or 20% of their mean size (RPBE by 0.06 eV and PBEsol by 0.06 eV), and by 0.1 at most, and had the right sign in 15 of the 15 of 0.2 eV or more. It missed 34 binding energies by 0.20 eV on average, or 0.05% (RPBE by 0.26 eV and PBEsol by 0.27 eV), and by 0.7 at most. In a change of those from one species or surface to another it missed by 0.29 eV, or 23% of the changes' mean size. That met our own marks. It had no case like this one, with such a species on this sort of substrate, so these values' errors may be larger. A transition metal's own line in a compound is less sure: r²SCAN missed 6 measured shifts of Ti, Cr, Fe and Co between gases by 0.45 eV on average, or 18% (HSE06 by 0.30 eV). The scale of Ta is set in a metallic crystal, and carries over to other materials less well. On such scales r²SCAN's binding energies of gases were off from measurements by -0.1 to +0.1 eV for Sn, -1.2 to -0.3 eV for Ti, -1.1 to -0.3 eV for Cr, +0.3 to +0.4 eV for Fe and +0.2 to +0.9 eV for Co (at most 0.3%), and no other element was tested. A distance between such a line and another element's has that error too, and shifts between like compounds should be surer. On the molecules by which we chose the PAW files, r²SCAN's shifts differed on average from those of all-electron PySCF, whose whole core relaxes, by 0.19 eV for Ta (6%; 3 molecules; 0.07 eV in the final-state part alone), 0.04 eV for N (1%; 8 molecules; 0.02 eV in the final-state part alone), 0.05 eV for C (1%; 10 molecules; 0.03 eV in the final-state part alone) and 0.34 eV for Ru (5%; 3 molecules; 0.07 eV in the final-state part alone). In tests on Al, Cu or Ru, a line moved by 0.02 eV on average and 0.07 at most with the holes twice as far apart, at the same coverage (6 holes, in PBEsol); by 0.01 eV on average and 0.02 at most with a finer k-mesh (6 holes, in PBEsol); by 0.04 eV on average and 0.14 at most with a cutoff of 600 eV and exact projectors (6 holes, in r²SCAN). At the top of a tall species the holes' distance moved one by 0.11 eV. No thicker slab of a metal was tested. No shift of a surface species from a free molecule was checked against measurements, and such a one also has the error of the face's vacuum level. The lines are for this coverage, and include the field of the species in the other cells. In three PBEsol tests outside metals, a quarter of the coverage moved a line by 0.14 to 0.37 eV, or 14 to 27% of the species' change to the vacuum level. A line also depends on its structure: bonds 0.02 Å shorter moved one molecule's Hf 4f by 0.22 eV.", "substrate": {"about": "Its own lines are of a hole in a supercell of 96 atoms of the bulk crystal, at the slab's calculated lattice. The scales' crystals have lattices of their own, so even a pure metal's line can differ a little from the one that sets its scale.", "binding_energy_eV": {"Ru 3d5/2": {"r²SCAN": 279.99, "RPBE": 280.0, "PBEsol": 279.99}}, "clean_face's_work_function_eV": {"r²SCAN": 5.05, "RPBE": 4.87, "PBEsol": 5.17}, "work_function_with_the_species_in_r²SCAN_eV": 3.32}, "lines": [{"line": "Ta 4f7/2", "atom": "Ta1", "which_is": "Ta in Ta(NtBu)(NEt2)3, bonded to 4 N, and to Ru of the surface", "atoms_like_it_with_itself": 1, "bond_lengths_ang": {"N": [1.93, 2.03, 2.3, 2.31], "surface Ru": [2.49]}, "height_over_the_clean_face's_outermost_heavy_atom_ang": 2.3, "binding_energy_eV": {"r²SCAN": 23.52, "RPBE": 23.32, "PBEsol": 23.23}, "shifts": [{"from": "free Ta(NtBu)(NEt2)3's Ta bonded to 4 N", "eV": {"r²SCAN": -0.26, "RPBE": -0.29, "PBEsol": -0.04}, "initial-state_part_in_r²SCAN_eV": 2.18, "final-state_part_in_r²SCAN_eV": -2.44}], "in_r²SCAN": {"bader_charge_without_and_with_the_hole_e": [2.09, 1.65], "species'_gain_of_bader_electrons_with_the_hole": 1.09, "correction_for_the_hole's_images_already_included_eV": 0.0}}, {"line": "N 1s", "atom": "N2", "which_is": "N in Ta(NtBu)(NEt2)3, bonded to C and Ta, and to Ru of the surface", "atoms_like_it_with_itself": 1, "bond_lengths_ang": {"C": [1.48], "Ta": [1.93], "surface Ru": [2.11]}, "height_over_the_clean_face's_outermost_heavy_atom_ang": 2.2, "binding_energy_eV": {"r²SCAN": 396.68, "RPBE": 396.78, "PBEsol": 396.98}, "shifts": [{"from": "free Ta(NtBu)(NEt2)3's N bonded to C and Ta", "eV": {"r²SCAN": 0.17, "RPBE": 0.17, "PBEsol": 0.37}, "initial-state_part_in_r²SCAN_eV": 2.47, "final-state_part_in_r²SCAN_eV": -2.3}], "in_r²SCAN": {"bader_charge_without_and_with_the_hole_e": [-1.19, -1.15], "species'_gain_of_bader_electrons_with_the_hole": 0.8, "correction_for_the_hole's_images_already_included_eV": 0.0}}, {"line": "C 1s", "atom": "C3", "which_is": "C in Ta(NtBu)(NEt2)3, bonded to 2 H, N and C", "atoms_like_it_with_itself": 6, "bond_lengths_ang": {"H": [1.08, 1.1], "N": [1.48], "C": [1.52]}, "height_over_the_clean_face's_outermost_heavy_atom_ang": 3.3, "binding_energy_eV": {"r²SCAN": 285.52, "RPBE": 285.48, "PBEsol": 285.48}, "shifts": [{"from": "free Ta(NtBu)(NEt2)3's C bonded to 2 H, N and C (the mean of 6 such atoms, at 290.82 eV in r²SCAN, which lie from 290.63 to 291.03)", "eV": {"r²SCAN": -0.25, "RPBE": -0.38, "PBEsol": -0.18}, "initial-state_part_in_r²SCAN_eV": 1.62, "final-state_part_in_r²SCAN_eV": -1.87}], "in_r²SCAN": {"bader_charge_without_and_with_the_hole_e": [0.36, -0.76], "species'_gain_of_bader_electrons_with_the_hole": 0.61, "range_of_the_like_atoms'_initial-state_shifts_from_this_one_eV": [-0.26, 0.29], "correction_for_the_hole's_images_already_included_eV": -0.02}}, {"line": "N 1s", "atom": "N4", "which_is": "N in Ta(NtBu)(NEt2)3, bonded to 2 C and Ta, and to Ru of the surface", "atoms_like_it_with_itself": 2, "bond_lengths_ang": {"C": [1.47, 1.48], "Ta": [2.3], "surface Ru": [2.18]}, "height_over_the_clean_face's_outermost_heavy_atom_ang": 2.3, "binding_energy_eV": {"r²SCAN": 398.03, "RPBE": 398.08, "PBEsol": 398.23}, "shifts": [{"from": "free Ta(NtBu)(NEt2)3's N bonded to 2 C and Ta", "eV": {"r²SCAN": 0.27, "RPBE": 0.21, "PBEsol": 0.42}, "initial-state_part_in_r²SCAN_eV": 2.41, "final-state_part_in_r²SCAN_eV": -2.14}], "in_r²SCAN": {"bader_charge_without_and_with_the_hole_e": [-1.15, -1.16], "species'_gain_of_bader_electrons_with_the_hole": 0.69, "correction_for_the_hole's_images_already_included_eV": -0.01}}, {"line": "N 1s", "atom": "N5", "which_is": "N in Ta(NtBu)(NEt2)3, bonded to 2 C and Ta", "atoms_like_it_with_itself": 1, "bond_lengths_ang": {"C": [1.46, 1.47], "Ta": [2.03]}, "height_over_the_clean_face's_outermost_heavy_atom_ang": 3.7, "binding_energy_eV": {"r²SCAN": 397.7, "RPBE": 397.73, "PBEsol": 397.86}, "shifts": [{"from": "free Ta(NtBu)(NEt2)3's N bonded to 2 C and Ta", "eV": {"r²SCAN": -0.06, "RPBE": -0.15, "PBEsol": 0.04}, "initial-state_part_in_r²SCAN_eV": 1.58, "final-state_part_in_r²SCAN_eV": -1.64}], "in_r²SCAN": {"bader_charge_without_and_with_the_hole_e": [-1.24, -1.18], "species'_gain_of_bader_electrons_with_the_hole": 0.72, "correction_for_the_hole's_images_already_included_eV": -0.04}}, {"line": "C 1s", "atom": "C6", "which_is": "C in Ta(NtBu)(NEt2)3, bonded to N and 3 C", "atoms_like_it_with_itself": 1, "bond_lengths_ang": {"N": [1.48], "C": [1.53, 1.54, 1.55]}, "height_over_the_clean_face's_outermost_heavy_atom_ang": 3.1, "binding_energy_eV": {"r²SCAN": 286.05, "RPBE": 286.02, "PBEsol": 286.08}, "shifts": [{"from": "free Ta(NtBu)(NEt2)3's C bonded to N and 3 C", "eV": {"r²SCAN": 0.28, "RPBE": 0.15, "PBEsol": 0.32}, "initial-state_part_in_r²SCAN_eV": 2.16, "final-state_part_in_r²SCAN_eV": -1.88}], "in_r²SCAN": {"bader_charge_without_and_with_the_hole_e": [0.43, -0.63], "species'_gain_of_bader_electrons_with_the_hole": 0.63, "correction_for_the_hole's_images_already_included_eV": -0.02}}, {"line": "C 1s", "atom": "C7", "which_is": "C in Ta(NtBu)(NEt2)3, bonded to 3 H and C", "atoms_like_it_with_itself": 9, "bond_lengths_ang": {"H": [1.09, 1.09, 1.09], "C": [1.54]}, "height_over_the_clean_face's_outermost_heavy_atom_ang": 4.6, "doubt": "The hole draws much of an electron from the slab, although it lies over 4 Å above the surface. That state may be weak in a spectrum, whose main line would then lie higher.", "binding_energy_eV": {"r²SCAN": 285.15, "RPBE": 285.16, "PBEsol": 285.1}, "shifts": [{"from": "free Ta(NtBu)(NEt2)3's C bonded to 3 H and C (the one at 289.69 eV in r²SCAN, 1.53 Å from its heavy neighbour)", "eV": {"RPBE": 0.37, "PBEsol": 0.53}, "initial-state_part_in_r²SCAN_eV": 2.1, "final-state_part_in_r²SCAN_eV": -1.59}], "in_r²SCAN": {"bader_charge_without_and_with_the_hole_e": [0.01, -1.09], "species'_gain_of_bader_electrons_with_the_hole": 0.65, "range_of_the_like_atoms'_initial-state_shifts_from_this_one_eV": [-0.45, 0.15], "correction_for_the_hole's_images_already_included_eV": -0.07}}, {"line": "Ru 3d5/2", "atom": "Ru8", "which_is": "surface Ru bonded to 9 Ru, and to N of the species", "atoms_like_it_with_itself": 3, "bond_lengths_ang": {"Ru": "2.65 to 2.81", "species N": [2.18]}, "height_over_the_clean_face's_outermost_heavy_atom_ang": 0.1, "binding_energy_eV": {"r²SCAN": 279.8, "RPBE": 279.81, "PBEsol": 279.83}, "shifts": [{"from": "the substrate's own line", "eV": {"r²SCAN": -0.2, "RPBE": -0.19, "PBEsol": -0.16}, "initial-state_part_in_r²SCAN_eV": -0.13, "final-state_part_in_r²SCAN_eV": -0.07}], "in_r²SCAN": {"bader_charge_without_and_with_the_hole_e": [0.14, -0.15], "range_of_the_like_atoms'_initial-state_shifts_from_this_one_eV": [-0.03, 0.04], "correction_for_the_hole's_images_already_included_eV": 0.0}}, {"line": "Ru 3d5/2", "atom": "Ru9", "which_is": "surface Ru bonded to H and 9 Ru", "atoms_like_it_with_itself": 2, "bond_lengths_ang": {"H": [2.01], "Ru": "2.55 to 2.74"}, "height_over_the_clean_face's_outermost_heavy_atom_ang": 0.0, "binding_energy_eV": {"r²SCAN": 279.66, "RPBE": 279.67, "PBEsol": 279.69}, "shifts": [{"from": "the substrate's own line", "eV": {"r²SCAN": -0.33, "RPBE": -0.33, "PBEsol": -0.3}, "initial-state_part_in_r²SCAN_eV": -0.28, "final-state_part_in_r²SCAN_eV": -0.05}], "in_r²SCAN": {"bader_charge_without_and_with_the_hole_e": [-0.01, -0.29], "correction_for_the_hole's_images_already_included_eV": 0.0}}, {"line": "Ru 3d5/2", "atom": "Ru10", "which_is": "surface Ru bonded to 9 Ru, and to Ta of the species", "atoms_like_it_with_itself": 1, "bond_lengths_ang": {"Ru": "2.58 to 2.86", "species Ta": [2.49]}, "height_over_the_clean_face's_outermost_heavy_atom_ang": 0.0, "binding_energy_eV": {"r²SCAN": 279.6, "RPBE": 279.61, "PBEsol": 279.61}, "shifts": [{"from": "the substrate's own line", "eV": {"r²SCAN": -0.4, "RPBE": -0.39, "PBEsol": -0.39}, "initial-state_part_in_r²SCAN_eV": -0.45, "final-state_part_in_r²SCAN_eV": 0.05}], "in_r²SCAN": {"bader_charge_without_and_with_the_hole_e": [-0.32, -0.59], "correction_for_the_hole's_images_already_included_eV": 0.0}}], "agreement_of_the_functionals": {"shifts_whose_sign_they_agree_on": 8, "shifts_whose_sign_they_disagree_on": 0, "other_shifts_within_0.1_eV_of_zero_in_one_or_more": 2, "their_mean_span": "0.15 eV, or 54% of the shifts' mean size"}, "clean_face's_top_atoms'_binding_energies_in_r²SCAN_eV": ["Ru bonded to 9 Ru, 0.0 Å deep: 279.65", "Ru bonded to 12 Ru, 2.0 Å deep: 280.16"], "structure": {"about": "In Å, with z along the outward normal. The atoms with lines are numbered, and the rest of the species and the slab's nearest atoms follow.", "cell_ang": [[13.485, 0.0, 0.0], [-6.743, 11.678, 0.0], [0.0, 0.0, 24.0]], "atoms": ["Ta1 0.00 0.00 0.00", "N2 1.08 -1.60 -0.03", "C3 2.99 0.77 0.98", "N4 -1.90 -1.31 0.03", "N5 -0.74 1.18 1.48", "C6 1.85 -2.49 0.87", "C7 1.61 -2.11 2.35", "Ru8 -1.87 -1.49 -2.14", "Ru9 0.82 3.19 -2.28", "Ru10 -0.52 0.87 -2.28", "C 3.37 -2.43 0.57", "C 1.45 -3.97 0.76", "H 3.73 -3.35 0.11", "H 3.97 -2.26 1.48", "H 3.63 -1.59 -0.10", "H 2.17 -4.59 1.28", "H 1.43 -4.32 -0.29", "H 0.46 -4.17 1.17", "H 0.54 -2.09 2.57", "H 2.05 -1.15 2.61", "H 2.07 -2.87 2.99", "C 4.46 0.97 0.61", "N 1.94 1.25 0.06", "C 1.66 2.65 0.42", "C 2.80 3.63 0.59", "H 4.74 1.99 0.38", "H 4.73 0.30 -0.24", "H 5.10 0.62 1.43", "H 2.82 1.23 1.97", "H 2.84 -0.29 1.11", "H 1.09 2.65 1.36", "H 0.89 3.08 -0.28", "H 3.55 3.65 -0.23", "H 3.38 3.42 1.50", "H 2.41 4.64 0.66", "C -4.44 -1.15 0.46", "C -3.04 -0.57 0.58", "C -1.66 -2.58 0.74", "C -2.78 -3.60 0.89", "H -4.76 -1.70 1.35", "H -4.52 -1.94 -0.33", "H -5.17 -0.37 0.28", "H -2.83 -0.36 1.64", "H -3.05 0.41 0.08", "H -0.84 -3.06 0.21", "H -1.30 -2.35 1.76", "H -3.34 -3.78 -0.05", "H -2.34 -4.56 1.17", "H -3.52 -3.34 1.64", "C -1.12 0.36 3.83", "C -0.18 0.99 2.81", "C -1.79 2.20 1.41", "C -1.40 3.61 1.82", "H -0.63 0.26 4.79", "H -1.44 -0.63 3.50", "H -2.02 0.98 3.97", "H 0.71 0.35 2.71", "H 0.20 1.94 3.21", "H -2.14 2.25 0.37", "H -2.66 1.89 2.01", "H -2.28 4.25 1.76", "H -1.02 3.67 2.85", "H -0.65 4.04 1.15", "Ru -4.57 -1.49 -2.26", "Ru 4.92 0.84 -2.25", "Ru 3.56 3.20 -2.28", "Ru 0.94 -1.58 -2.14", "Ru 3.58 -1.53 -2.27", "Ru 2.21 -3.89 -2.29", "Ru -3.20 -3.87 -2.28", "Ru 2.19 0.90 -2.14", "Ru -3.20 0.87 -2.29", "Ru -0.51 3.95 -4.32", "Ru -0.49 -0.73 -4.30", "Ru 0.85 1.60 -4.33", "Ru 2.20 3.96 -4.33", "Ru -1.87 1.62 -4.37", "Ru -0.52 -3.86 -2.29", "Ru -3.18 -0.72 -4.31", "Ru -1.85 -3.04 -4.31", "Ru -1.86 3.17 -2.28", "Ru -0.50 5.52 -2.27", "Ru 2.18 5.54 -2.29", "Ru -1.82 7.82 -2.28", "Ru 0.84 -6.20 -2.28", "Ru 7.59 0.86 -2.28", "Ru 0.83 7.83 -2.28"]}, "run_times": ["the ground state of a slab in VASP, in PBEsol and then RPBE and then r²SCAN (160 atoms): 6,705 s on 16 vCPUs (Intel Xeon).", "a core hole of a slab in VASP, in PBEsol and then RPBE and then r²SCAN, 10 runs (160 atoms): 4,305 to 8,897 s each on 16 vCPUs (AMD EPYC, Intel Xeon)."]}